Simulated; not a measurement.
{"formula": "Al4(P2S6)3", "space_group": "C2", "property": "point defect", "of": {"defect": "P vacancy", "site": ["P", "4c", 0.1881, 0.1874, 0.1693]}, "method": {"name": "HSE06 supercell at one k-point, with the atoms held where r²SCAN+rVV10 left them after a search in PBEsol, and corrected for its size", "program": "VASP 6.6.1, with our DFT code for the band gap and the permittivities, and pydefect 0.10.1 for the correction", "known_error": "This sort of defect wasn't checked systematically, but donors' levels deeper than 0.1 eV were 0.3 eV from measured ones on average, and anion vacancies' 0.5 eV."}, "notes": ["Charges from +3 to −3 were calculated, in a supercell of 56 atoms whose images lie 10.2 Å apart. There, at one mean-value k-point, away from Γ, VASP relaxed 25 defect structures with PBEsol, and then, with r²SCAN+rVV10, the best at each charge that the defect held. A relaxation stops, often at its first step in the second functional, once it is predicted to gain under 4 meV more in the first or 8 meV in the second, and that gain is counted. One that runs out of steps may have up to 50 meV left. The size correction (after Kumagai and Oba) uses a static permittivity of 4.6 to 11.2 by axis. Of three sites it is on the one that is lowest at a charge of +1, by 0.04 and 0.07 eV in PBEsol. Its other charges were started only there, and on another site its levels may differ.", "The remaining notes are on the crystal's structure and ground state.", "The gap in r²SCAN+rVV10 is typically 20 to 30% too narrow, by our tests."], "caution": "Some of these results are doubtful; see the notes after them.", "structure": {"cell": {"a": 17.579, "b": 10.152, "c": 6.72, "beta": 106.93}, "sites": [["Al", "2a", 0, 0, 0], ["Al", "2a", 0, 0.3489, 0], ["Al", "4c", 0.1741, 0.5222, 0.0011], ["P", "4c", 0.015, 0.6827, 0.1686], ["P", "4c", 0.1462, 0.1757, 0.8327], ["P", "4c", 0.1881, 0.1874, 0.1693], ["S", "4c", 0.08, 0.8466, 0.2535], ["S", "4c", 0.0773, 0.0158, 0.7556], ["S", "4c", 0.0784, 0.1773, 0.2327], ["S", "4c", 0.0853, 0.5127, 0.2326], ["S", "4c", 0.087, 0.6712, 0.7557], ["S", "4c", 0.0859, 0.3555, 0.7675], ["S", "4c", 0.246, 0.3584, 0.2469], ["S", "4c", 0.2467, 0.1782, 0.7478], ["S", "4c", 0.2485, 0.5214, 0.7483]], "relaxed_in": "r²SCAN+rVV10", "starting_structure": "a calculated one from the Materials Project"}, "values": {"host_band_gap_eV": 3.21, "stable_charges": null, "transition_levels": [{"charges": "+1/-1", "above_valence_band_eV": 1.77, "below_conduction_band_eV": 1.44}, {"charges": "-1/-3", "above_valence_band_eV": null, "below_conduction_band_eV": null}]}, "ground_state": {"method": "r²SCAN+rVV10", "program": "our DFT code", "energy_above_hull_meV_per_atom": 0, "magnetic_order": "none"}, "notes_on_the_results": {"notes": ["VASP then ran HSE06 on five of the defect's structures and on the perfect cell, with the atoms held. Those are the states that were stable in r²SCAN or might become so, and the hybrid hasn't tested any other charge. The valence-band top is the perfect cell's highest level, moved by r²SCAN's step from its k-point to the true top, and the gap of 3.2 eV is HSE06's by our DFT code.", "The study in r²SCAN has these doubts. At a charge of −3, but for the move of the conduction-band bottom to HSE06's, electrons are bound hardly more deeply than in the perfect crystal, if at all, and may lie on the host. So that charge isn't counted. A separate search, for the crystal's doping limits, found this defect lower, with a formation energy at the valence-band top of 15.00 eV at a charge of −5, though perhaps on another site. So a stable charge or a level may be missing or wrong here. Whether a charge more negative than −1 is stable isn't known, since that turns on an energy that this method can't give. The hybrid ran only on its structures, so a level beside a charge of −3 isn't settled here either.", "As the Fermi level rises through the gap, the defect's charge seems to go from +1 to −1, then −3. (+1/−1) lies 1.77 eV above the valence-band top and 1.44 eV below the conduction-band bottom. It takes more than one electron at once, but there the charge 0 lies 0.04 eV higher, so near that a negative U isn't shown. (−1/−3) isn't settled, and came out 2.65 eV above the valence-band top and 0.56 eV below the conduction-band bottom. It takes more than one electron at once (negative U), and there the charge −2 lies 0.19 eV higher.", "Counting from the valence-band top, the study from r²SCAN+rVV10's energies, in the same gap, has (+1/0) at 1.70 eV; (0/−1) at 1.76 eV; (−1/−3) at 2.58 eV. Not all of that study's levels are settled.", "At a charge of +1, one S atom nearby moves 1.9 Å, into the empty site, and then has 2 S at 2.00 to 2.12 Å and 1 P at 2.21 Å. At a charge of −1, one S atom nearby moves 1.4 Å towards the site, and then has 1 S at 2.07 Å and 1 P at 2.14 Å. At a charge of −3, one P atom nearby moves 1.1 Å, to lie between two empty sites, and then has 6 S at 2.18 to 2.50 Å.", "At a charge of +1 it has in effect become S on P's site beside a vacancy of S. No barrier to that change was calculated, so a plain vacancy may persist, with other levels. Only the nearest neighbours are listed, so longer bonds may be left out.", "HSE06 often makes so wide a gap too narrow, by a few tenths of an eV or, in the widest, by over 2 eV, so levels may lie further from one edge or both than is given, and one just inside the true gap may be missed."]}, "run_times": {"this_property": ["Our DFT code, r²SCAN single point (28 atoms, 24 k-points): 21 s on 4 vCPUs (AMD EPYC).", "Our DFT code, r²SCAN single point (28 atoms, 60 k-points): 12 s on 16 vCPUs (AMD EPYC).", "Our DFT code, r²SCAN single point with band energies, 3 runs (28 atoms): from 12 s (24 k-points, bands at 17 k-points) to 31 s (24 k-points, bands at 67 k-points) on 16 vCPUs (AMD EPYC), summing to 55 s.", "Our DFT code, HSE06 single point with band energies (28 atoms, 30 k-points, bands at 3 k-points): 3.5 min on 32 vCPUs (AMD EPYC).", "Our DFT code, r²SCAN DFPT Γ-point phonons, permittivity and Born charges with their ground state (28 atoms, 32 k-points, further k-points of its own for the field's response): 3.2 min on 16 vCPUs (AMD EPYC).", "pydefect, finite-size charge corrections, 32 runs: 2 to 4 s each on 4 vCPUs, summing to 75 s.", "Its runs, timed or not, include those on the perfect crystal, and the semilocal search for the defect's structures."]}}